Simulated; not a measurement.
{"formula": "Sr5Ag2Au", "space_group": "I4/mcm", "property": "relaxed structure and formation energy", "method": {"name": "r²SCAN", "program": "dft", "known_error": "On alloys and other crystals with few anions or none in our tests, it missed measured formation enthalpies by 0.05 eV per atom and volumes by 1.5% on average. Its competing phases and elements may have used any of our builds. Put on one zero, their energies agreed within 0.13 meV per atom in nine of ten, but about one magnetic run in fifty ended in another state."}, "notes": ["A learned potential took the relaxation's first steps, and DFT finished it. No distortion of lower symmetry was looked for, except any that an order of spins or orbitals brings, so the crystal may be unstable against one.", "The values with spin–orbit coupling rest on a further run, with no atom moved. All the others leave it out.", "The hull is built from a list of measured and predicted phases of these elements, in the same method. Most of those were relaxed by a learned potential and then loosely by DFT, which in a few left the potential's cell as it was.", "In our tests the cohesive energies of 22 transition metals missed by 0.4 eV per atom on average, and a compound carries its elements' errors in proportion.", "The states at the Fermi level are averaged over about 0.1 eV.", "A label such as Sr1 counts that element's sites, in the structure's order.", "The formation energy is relative to fcc Sr (ferromagnetic in r²SCAN, unlike the real metal; the moments lower that metal by about 8 meV per Sr atom), fcc Ag and fcc Au.", "Our list of phases has no other structure of this formula, so none was compared."], "structure": {"cell": {"a": 8.283, "c": 16.171}, "sites": [["Sr", "4c", 0, 0, 0], ["Sr", "16l", 0.1735, 0.6735, 0.1463], ["Ag", "8h", 0.3812, 0.8812, 0], ["Au", "4a", 0, 0, 0.25]], "relaxed_in": "r²SCAN", "before_relaxation": {"source": "a calculated one from the Alexandria database", "space_group": "I4/mcm", "cell": {"a": 8.333, "c": 16.21}, "sites": [["Sr", "4c", 0, 0, 0], ["Sr", "16l", 0.172, 0.672, 0.1463], ["Ag", "8h", 0.3785, 0.8785, 0], ["Au", "4a", 0, 0, 0.25]]}}, "values": {"formation_energy_eV_per_atom": -0.344, "energy_above_hull_meV_per_atom": 27, "cohesive_energy_eV_per_atom": 2.61, "band_gap_eV": 0.0, "states_at_fermi_level_per_eV_per_atom": 0.57, "unenhanced_sommerfeld_coefficient_mJ_per_K2_per_mol_of_atoms": 1.35, "density_g_per_cm3": 5.09, "volume_Å3_per_atom": 34.67, "magnetic_order": "none", "formation_energy_with_spin_orbit_eV_per_atom": -0.345, "band_gap_with_spin_orbit_eV": 0.0, "states_at_fermi_level_with_spin_orbit_per_eV_per_atom": 0.58, "dimensions_of_bonding": 3, "is_polar": false, "nearest_neighbours_Å": {"Ag–Ag": 2.78, "Sr–Ag": 3.31, "Sr–Au": 3.49}, "neighbours": {"Sr1": "4 Ag at 3.31 Å, 8 Sr at 3.87 Å and 2 Au at 4.04 Å", "Sr2": "3 Ag (1 at 3.39 and 2 at 3.42 Å), 2 Au at 3.49 Å and 4 Sr (1 at 3.80, 2 at 3.87 and 1 at 4.07 Å)", "Ag": "1 Ag at 2.78 Å and 8 Sr (2 at 3.31, 2 at 3.39 and 4 at 3.42 Å)", "Au": "10 Sr (8 at 3.49 and 2 at 4.04 Å)"}, "lowest_mixture_of_other_formulas": [{"formula": "Sr5Au2", "space_group": "C2/c", "share_of_atoms": 0.438, "formation_energy_eV_per_atom": -0.513, "structure_is_by_analogy": true}, {"formula": "Sr3Ag2", "space_group": "R-3", "share_of_atoms": 0.312, "formation_energy_eV_per_atom": -0.236, "structure_is_from": "the Materials Project"}, {"formula": "SrAg", "space_group": "Pnma", "share_of_atoms": 0.25, "formation_energy_eV_per_atom": -0.289, "structure_is_from": "the Materials Project"}], "energy_above_that_mixture_meV_per_atom": 27}, "notes_on_the_results": {"notes": ["The relaxed crystal is itself among the listed phases, one from Alexandria.", "No lower state came from starting with parallel or opposed spins."]}, "run_times": {"relaxation_and_ground_state": ["The learned potential PET-MAD, first guess at the structure, which DFT may not use (16 atoms): 12 s on 4 vCPUs (AMD EPYC).", "r²SCAN single point, 3 runs (16 atoms): from 13 s (75 k-points, light settings) to 27 s (16 k-points, spin-polarised) on 4 vCPUs (AMD EPYC), summing to 54 s.", "r²SCAN single point, 10 runs: from 9 s (16 atoms, 200 k-points) to 37 s (16 atoms, 75 k-points, spin-polarised, light settings) on 16 vCPUs, summing to 3.1 min.", "r²SCAN relaxation (16 atoms, 75 k-points, 4 steps): 10 s on 16 vCPUs (AMD EPYC).", "r²SCAN single point with band energies (16 atoms, 75 k-points, bands at 61 k-points): 16 s on 16 vCPUs (AMD EPYC).", "r²SCAN single point with density of states (16 atoms, 32 k-points, 256-point k-mesh for the density of states): 13 s on 16 vCPUs (AMD EPYC).", "r²SCAN+SOC single point with density of states (16 atoms, 32 k-points, 256-point k-mesh for the density of states): 38 s on 16 vCPUs (AMD EPYC).", "Together these used 75 vCPU-minutes."]}}